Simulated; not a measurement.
{"step": "SiH2I* → SiHI* + H*", "face": "tetragonal MoSi₂(112)", "about": "Part of a network of reactions for the thermal atomic layer deposition of MoSi2 on itself. The slab was cut from the crystal at rev-vdW-DF2's lattice (a = 3.215, c = 7.867 Å), and is 8.3 Å thick, with its lowest 57% of atoms held and Si outermost. In rev-vdW-DF2 it had the lowest surface energy of 19 endings of 9 low-index faces that aren't polar, each in its smallest cell, at chemical potentials midway between those of the film's equilibria with its two neighbouring solids. In rev-vdW-DF2's tests of this slab with Cl, CO and an adatom, a finer k-mesh than the energies' moved an energy of adsorption by up to 0.02 eV (1.8%), a wider cell (where the site was the same) by 0.03 eV (2.3%), and more held layers by 0.09 eV (7.4%), where the percentages are of those energies' mean size. Its outer atoms shift off their symmetric places, in patterns that lie within 0.02 eV a cell of one another. The film is taken to be this form of the crystal, though it may grow in another, or be amorphous.", "method": "Plane-wave PAW DFT in our DFT code. rev-vdW-DF2 made the structures and vibrations, from starts that learned potentials proposed, and r²SCAN+rVV10, optB88-vdW and RPBE are single points on those structures. optB88-vdW is close kin to rev-vdW-DF2, so their agreement shows little, and RPBE has no dispersion, so it binds large fragments too weakly. A star marks what is adsorbed. Each fragment is alone in its cell on a clean face, where a film that grows is crowded and rough. Energies are electronic, with no zero-point energy unless they say so. The slab is Mo24Si60, with its lowest 48 atoms held, in a cell of 1.24 nm² by 25 Å, with a dipole correction. Its k-mesh is 2×2 shifted for structures and 3×3 for energies, which are extrapolated from a Gaussian smearing of 0.2 eV. Each energy had a search for lower electronic states. rev-vdW-DF2's also tested for a magnet, and the other methods have spin only where it found one. Wavenumbers are with the slab held still, so by the reduced mass the stretch of a bond to one of its atoms is too low, by up to about half where that atom is much the lighter. Reactants and products are each at their lowest found, and apart, from runs that aren't among those timed here. Atoms count as bonded within 1.22 times the sum of their covalent radii plus 0.1 Å, and hollows of different stacking aren't told apart.", "search": "The learned potential PET-MAD began 18 scans and 40 guesses with the bonds half made, and refined the lowest, which it also tried at 24 other places. Another learned potential climbed from 32 copies of the lowest tops. DFT tried 3 of the lowest paths, and a lower one may exist. Moves between sites and conformers are taken to be faster than the step. One calculator jumped between all these structures, which is the likely cause of any warning on its trajectory's energy.", "known_errors": ["Against 15 barriers of small molecules on Ru, Rh, Ir and NiAl, derived from measurements (three are those of functionals that match molecular beams, one of them RPBE), the mean absolute error was 0.41 eV (46% of the mean size) in rev-vdW-DF2, 0.50 (55%) in r²SCAN+rVV10, 0.35 (39%) in optB88-vdW and 0.16 (18%) in RPBE. On average rev-vdW-DF2 put the 7 from the gas 0.56 eV (77%) too low, the 5 splittings on the surface 0.29 eV (31%) too low and the 3 recombinations 0.28 eV (22%) too high. In rev-vdW-DF2, 29 differences between them of over 0.2 eV (0.87 on average) were 58% off, and 86% had the right sign. So rev-vdW-DF2 missed our pass mark (0.2 eV and 25%, with differences under 50% off and 85% right in sign). RPBE met it. Trends between faces are barely tested. No measured case had a halogen, a precursor or a large ligand, or was on Mo or a silicide.", "A random 162 steps were searched again on PET-MAD alone, about three times as hard and from another seed. In rev-vdW-DF2 its top was over 0.1 eV lower (about 14% of a typical barrier) in 24, and that much higher in 11. Only 10 of the lower ones were converged saddles that lead to the products, and those were at most 0.5 eV lower.", "As a test of the program alone, VASP made r²SCAN+rVV10 single points on the same structures for 1099 steps of smaller fragments without spin. Its barriers differed from our DFT code's by a mean 0.004 eV (0.6% of their mean size), and by at most 0.03."], "outcome": "The top is a saddle that was converged on DFT's forces, with a negative curvature along its mode. DFT relaxations from its two sides gave the structures before and after it. Those could stop at 0.05 eV/Å, so either may be a shelf and no true minimum.", "top_above_the_reactants_eV": {"rev-vdW-DF2": 0.64, "r²SCAN+rVV10": 0.66, "optB88-vdW": 0.76, "RPBE": 0.82, "range": "0.18 eV, 25% of their mean size (0.12 eV without RPBE)"}, "reaction_energy_eV": {"rev-vdW-DF2": -0.38, "r²SCAN+rVV10": -0.46, "optB88-vdW": -0.3, "RPBE": -0.27, "range": "0.19 eV, 54% of their mean size (0.16 eV without RPBE)", "signs": "agree"}, "rates": {"about": "By transition-state theory, at kT/h over the highest in free energy of the top and the two sides, with no tunnelling, diffusion or count of equivalent paths. Where two fragments meet, a constant is per site, and is to be multiplied by both coverages. The adsorbate's atoms vibrate harmonically on a rigid slab, with imaginary modes and those under 50 cm⁻¹ raised to that, which understates the entropy of what is loosely bound.", "°C": [200, 300, 400], "forward": {"rev-vdW-DF2_zero_point_change_to_the_top_eV": -0.08, "rev-vdW-DF2_prefactor_over_the_top_at_300_°C_per_s": "2.0e+12", "log10_rate_constant_per_s": {"rev-vdW-DF2": [6.2, 7.3, 8.1], "r²SCAN+rVV10": [6.1, 7.2, 8.0], "optB88-vdW": [4.9, 6.2, 7.2], "RPBE": [4.3, 5.8, 6.8], "range": [1.9, 1.5, 1.3], "range_without_RPBE": [1.3, 1.1, 0.9]}}, "backward": {"rev-vdW-DF2_zero_point_change_to_the_top_eV": -0.06, "rev-vdW-DF2_prefactor_over_the_top_at_300_°C_per_s": "7.1e+12", "log10_rate_constant_per_s": {"rev-vdW-DF2": [2.6, 4.4, 5.7], "r²SCAN+rVV10": [1.5, 3.5, 5.0], "optB88-vdW": [2.1, 4.1, 5.4], "RPBE": [1.9, 3.8, 5.2], "range": [1.1, 0.9, 0.7], "range_without_RPBE": [1.1, 0.9, 0.7]}}}, "in_rev-vdW-DF2": {"apart": {"SiH2I*": "Si to 1 Si", "H*": "H to 1 Si", "SiHI*": "Si to 1 Mo and 1 Si"}, "along_the_path": {"before": {"eV_against_the_top_on_the_structures_mesh": -0.11, "parting_Si1–H2_Å": 1.6, "bonded": "Si to 1 Mo and 1 Si; H to 1 Mo"}, "top": {"eV_against_the_top_on_the_structures_mesh": 0.0, "parting_Si1–H2_Å": 1.85, "bonded": "Si to 1 Mo and 1 Si; H to 1 Mo"}, "after": {"eV_against_the_top_on_the_structures_mesh": -0.26, "parting_Si1–H2_Å": 2.49, "bonded": "Si to 1 Mo and 2 Si; H to 1 Mo and 1 Si"}}, "at_the_top": {"bonds_to_the_slab_Å": {"Si1–Si(s)": [2.24], "Si1–Mo(s)": [2.67], "H2–Mo(s)": [1.82]}, "own_bonds_Å": {"Si1–H2": 1.85, "Si1–H3": 1.5, "Si1–I4": 2.49}, "bader_charge_e": -0.27, "bader_charges_e": {"Si1": 1.22, "H2": -0.4, "H3": -0.61, "I4": -0.48}, "work_function_eV": {"clean": 4.58, "with_it": 4.66}, "d_band_centre_of_the_bonded_atoms_when_clean_eV": -0.28, "largest_move_of_a_slab_atom_Å": 0.42, "wavenumbers_cm-1": "332i 21 33 83 238 272 385 483 598 675 1513 2107", "structure_Å": "Si1 0.00 0.00 1.50; H2 0.08 1.53 0.48; H3 1.16 -0.55 2.26; I4 -1.22 1.52 3.05; Mo(s) 0.36 0.62 -1.07; Si(s) -1.23 -1.22 0.09"}}, "run_times": ["a search for a fragment's poses with the learned potential PET-MAD (88 atoms): 178 s on 16 vCPUs (AMD EPYC).", "a search for a step's saddles with the learned potential PET-MAD (88 atoms): 1,765 s on 16 vCPUs (AMD EPYC).", "rev-vdW-DF2 search for a saddle and its ends in our DFT code, with the learned potential PET-MAD choosing the steps, 2 runs (88 atoms): 375 to 884 s each on 16 vCPUs (AMD EPYC).", "rev-vdW-DF2 relaxation of a slab in our DFT code (84 atoms): 23 s on 16 vCPUs (AMD EPYC).", "rev-vdW-DF2 single point on a slab in our DFT code, with a search for lower electronic states, 3 runs (84 to 88 atoms): 16 to 254 s each on 16 vCPUs (AMD EPYC).", "r²SCAN+rVV10 single point on a slab in our DFT code, with a search for lower electronic states, 2 runs (84 to 88 atoms): 92 to 148 s each on 16 vCPUs (AMD EPYC).", "optB88-vdW single point on a slab in our DFT code, with a search for lower electronic states, 2 runs (84 to 88 atoms): 29 to 65 s each on 16 vCPUs (AMD EPYC).", "RPBE single point on a slab in our DFT code, with a search for lower electronic states, 2 runs (84 to 88 atoms): 39 to 41 s each on 16 vCPUs (AMD EPYC).", "searches for saddles and their ends with a learned potential, and not DFT (88 atoms): 16 s on one shared H100.", "rev-vdW-DF2 force constants of an adsorbate by finite differences in our DFT code (88 atoms): 286 s on 16 vCPUs (AMD EPYC)."]}